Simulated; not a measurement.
{"formula": "CaSb2", "space_group": "P2_1/m", "property": "Bader charges", "method": {"name": "r²SCAN+rVV10, with Bader's analysis of the density", "program": "our DFT code", "known_error": "In our tests on over 100 crystals, our DFT code's and VASP's mean charges of an element differed by 0.01 e in the median, and by about 0.3 e at most, in perchlorates, where our DFT code's match a calculation with all the electrons."}, "notes": ["Sites are numbered by element in the order of the structure's list, and are given only where an element's atoms differ by 0.05 e or more.", "A Bader charge is not an oxidation state: in a salt it's usually smaller, and in an alloy it also counts how the atoms share the space.", "Our own script averages the atoms' charges, and gives any maximum of the density on a bond between two like atoms of a non-metal or metalloid to those atoms.", "Electrons between the atoms, as in an electride, count as an atom's unless the density has a maximum there.", "The values leave out spin–orbit coupling."], "structure": {"cell": {"a": 4.724, "b": 4.187, "c": 9.069, "beta": 106.37}, "sites": [["Ca", "2e", 0.0635, 0.25, 0.2148], ["Sb", "2e", 0.4825, 0.25, 0.8843], ["Sb", "2e", 0.7038, 0.25, 0.4824]], "relaxed_in": "r²SCAN+rVV10", "starting_structure": "a calculated one from the Materials Project"}, "values": {"mean_charges_e": {"Ca": 1.39, "Sb": -0.7}, "charges_of_unlike_sites_e": {"Sb1": -0.82, "Sb2": -0.57}, "mean_basin_volumes_Å3": {"Ca": 14.8, "Sb": 35.6}}, "ground_state": {"method": "r²SCAN+rVV10", "program": "our DFT code", "energy_above_hull_meV_per_atom": 0, "magnetic_order": "none"}, "run_times": {"this_property": ["Our DFT code, r²SCAN+rVV10 single point with Bader charges (6 atoms, 528 k-points): 12 s on 16 vCPUs (AMD EPYC)."]}}